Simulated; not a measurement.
{"formula": "BaHf(BO3)2", "space_group": "R-3c", "property": "point defect", "of": {"defect": "Hf on Ba's site"}, "method": {"name": "r²SCAN supercell at one k-point, searched from several starting structures in PBEsol, relaxed in VASP, given its energies by single points in our DFT code, corrected for its size, and set against HSE06's band edges", "program": "VASP 6.6.1 for the supercells' structures, with our DFT code for their energies, our DFT code for the band edges and the permittivity, and pydefect 0.10.1 for the correction", "known_error": "This sort of defect wasn't checked systematically, but donors' levels deeper than 0.1 eV were 0.4 eV from measured ones on average, and anion vacancies' 0.6 eV; formation energies were 0.5 eV off for Schottky and Frenkel pairs, nearly all in halides, and a like calculation of neutral oxygen vacancies was 0.8 eV off. All those tests but the oxygen vacancies' had VASP's energies for the supercells, and not our DFT code's. The cells weren't relaxed again in our DFT code, which would usually change the energies only slightly. A capture's relaxation and emission peak are more sensitive to that."}, "notes": ["Charges from +2 to −4 were calculated, in a supercell of 80 atoms whose images lie 10.3 Å apart. There, at one mean-value k-point, away from Γ, VASP relaxed 28 defect structures with PBEsol, and then, with r²SCAN, the best at each charge that the defect held. A relaxation stops, often at its first step in the second functional, once it is predicted to gain under 4 meV more in the first or 8 meV in the second, and that gain is counted. One that runs out of steps may have up to 50 meV left. The size correction (after Kumagai and Oba) uses a static permittivity of 11.3 to 12.9 by axis.", "Where Hf has a partly filled d or f shell, its levels are less sure, since r²SCAN misplaces such a shell.", "The remaining notes are on the crystal's structure and ground state.", "The gap in r²SCAN is typically 20 to 30% too narrow, by our tests."], "caution": "Some of these results are doubtful; see the notes after them.", "structure": {"cell": {"a": 5.155, "c": 33.952}, "sites": [["Ba", "6a", 0, 0, 0.25], ["Hf", "6b", 0, 0, 0], ["B", "12c", 0, 0, 0.1312], ["O", "36f", 0.0334, 0.4593, 0.2971]], "relaxed_in": "r²SCAN", "starting_structure": "a measured one from the Crystallography Open Database"}, "values": {"host_band_gap_eV": 6.59, "stable_charges": [2, 1, 0, -1, -2, -3, -4], "transition_levels": [{"charges": "+2/+1", "above_valence_band_eV": 4.11, "below_conduction_band_eV": 2.48}, {"charges": "+1/0", "above_valence_band_eV": 4.7, "below_conduction_band_eV": 1.89}, {"charges": "0/-1", "above_valence_band_eV": 5.16, "below_conduction_band_eV": 1.44}, {"charges": "-1/-2", "above_valence_band_eV": 5.43, "below_conduction_band_eV": 1.16}, {"charges": "-2/-3", "above_valence_band_eV": 6.0, "below_conduction_band_eV": 0.59}, {"charges": "-3/-4", "above_valence_band_eV": 6.22, "below_conduction_band_eV": 0.38}], "formation_energy_with_fermi_level_at_valence_band_top_eV": {"+2": -3.8, "+1": 0.31, "0": 5.01, "-1": 10.17, "-2": 15.61, "-3": 21.61, "-4": 27.83}, "formation_energy_with_fermi_level_in_mid_gap_eV": 2.79, "growth_for_these_energies": {"favours_the_defect": "most", "chemical_potentials_from_elements_at_0_K_eV": {"Hf": -2.96, "Ba": -3.43}, "in_equilibrium_with": ["solid HfO₂ from the Materials Project", "solid BaB₄O₇ from the Materials Project", "solid B₆O from the Materials Project"]}, "opposite_growth": {"chemical_potentials_from_elements_at_0_K_eV": {"Hf": -9.56, "Ba": -5.51}, "in_equilibrium_with": ["O₂ gas at 1000 K and 1 bar", "solid BaB₂O₄ from our own calculations", "solid Ba₇Hf(BO₃)₆ (structure by analogy)"], "adds_to_formation_energy_eV": 4.52}, "unpaired_electrons": {"+2": 0, "+1": 1, "0": 0, "-1": 1, "-2": 0, "-3": 1, "-4": 0}, "capture_of_a_carrier": {"charge_before": 1, "captures": "hole", "zero_phonon_line_eV": 4.11, "relaxation_energy_eV": 1.29, "mean_phonon_energy_meV": 71, "huang_rhys_factor": 18.1, "classical_barrier_to_nonradiative_capture_eV": 1.55, "emission_peak_if_radiative_eV": 2.83, "emission_width_at_300_K_eV": 0.76}}, "ground_state": {"method": "r²SCAN", "program": "our DFT code", "energy_above_hull_meV_per_atom": 0, "magnetic_order": "none"}, "notes_on_the_results": {"notes": ["Aligned by the mean electrostatic potential, HSE06's valence-band top lies 0.81 eV below r²SCAN's, and its conduction-band bottom 0.39 eV above r²SCAN's, whose gap is 5.40 eV with the supercell's settings. These values leave out spin–orbit coupling, which narrows the ground state's gap by 0.02 eV. Unless it is said below, a deep level stays put while those edges move, so its depth changes by that edge's shift.", "The formation energies and levels are from single points in our DFT code with r²SCAN, at the same k-point, on the structures that VASP relaxed: the perfect cell's and the defect's at charges of +2, +1, 0, −1, −2, −3 and −4. The elements' energies are our DFT code's too, as the chemical potentials are. The structures, the spins, the orbitals that decide which states count and the relaxation that follows a capture are VASP's. So are r²SCAN's own gap and band edges above, and the energy by which the perfect crystal traps a carrier, which therefore compares only roughly with the energies here.", "At a charge of +2, it has 6 O at 2.08 to 2.25 Å and 4 B at 2.59 to 3.36 Å, where Ba had 12 O at 2.79 to 3.29 Å and 6 B at 3.39 Å (of which 2 B are now 4.60 Å away and 6 O are now 3.88 to 4.34 Å away), and lies 1.3 Å off the site. At a charge of +1, with one unpaired electron and 86% of the atoms' spin on one Hf, it has 6 O at 2.11 to 2.39 Å and 4 B at 2.55 to 3.47 Å, where Ba had 12 O at 2.79 to 3.29 Å and 6 B at 3.39 Å (of which 2 B are now 4.49 to 4.56 Å away and 6 O are now 3.85 to 4.29 Å away), and lies 1.2 Å off the site. At a charge of 0, it has 6 O at 2.14 to 3.46 Å and 4 B at 2.43 to 3.24 Å, where Ba had 12 O at 2.79 to 3.29 Å and 6 B at 3.39 Å (of which 3 B are now 3.99 to 4.41 Å away and 6 O are now 3.70 to 4.28 Å away), and lies 1.4 Å off the site. At a charge of −1, with one unpaired electron and 69% of the atoms' spin on one Hf, it has 6 O at 2.17 to 3.41 Å and 4 B at 2.43 to 3.28 Å, where Ba had 12 O at 2.79 to 3.29 Å and 6 B at 3.39 Å (of which 3 B are now 4.03 to 4.47 Å away and 6 O are now 3.79 to 4.38 Å away), and lies 1.4 Å off the site. At a charge of −2, it has 6 O at 2.24 to 2.50 Å and 4 B at 2.31 to 3.48 Å, where Ba had 12 O at 2.79 to 3.29 Å and 6 B at 3.39 Å (of which 2 B are now 4.65 Å away and 6 O are now 4.05 to 4.41 Å away), and lies 1.4 Å off the site.", "At a charge of +1 the defect can capture a hole from the valence-band top, which frees 4.11 eV. The atoms then move, by 3.5 amu^½ Å in mass-weighted distance, and give 1.29 eV to phonons, so the emission peaks at 2.83 eV. Of that relaxation, 0.45 eV is the correction for the cell's size, mostly for the ions' polarisation beyond it. The motion and its forces are only those within the cell. By the forces that set off that motion, the phonons' mean energy is 71 meV, and so the Huang–Rhys factor is 18. That makes the band 0.71 eV wide at half its height in the cold, and 0.76 eV at 300 K. The two states' parabolas cross 1.6 eV up, which is the classical barrier to capture without light. Any error in HSE06's gap passes into these energies. Stiff modes rule the phonons' mean energy, so the Huang–Rhys factor is a lower bound. This isn't the light of a transition within Hf's own d or f shells, which wasn't calculated. The hole is taken from its band's edge, though by this method it first traps itself in this crystal, by 0.73 eV, which would lower the zero-phonon line by as much. In our tests in GaN, this method's emission peaks were 0.15 to 0.9 eV too low.", "O₂ is taken as no richer than at 1000 K and 1 bar, and all else is at 0 K. With the Fermi level less than 1.90 eV above the valence-band top its energy is below zero, so it would form until it had pushed the Fermi level back.", "The size correction reaches 2.1 eV, so the energy at a charge of −4 is less sure. The level (−3/−4) lies inside r²SCAN's own conduction band, and would leave the gap if it moved with that edge to HSE06's. By this method, the last electron at a charge of −3 and −4 is bound hardly more deeply, if at all, than one that traps itself in the perfect crystal, which gains 0.84 eV with its self-interaction avoided. So it may belong or pass to the host, and those charges may not be stable. The charge −3 is stable by only 0.11 eV, which is within this method's error, so it may not be stable at all. Its structure at a charge of −3 and −4 isn't described here, and may differ by bonds that are broken or made. Each charge's spin was chosen at a k-point that splits degenerate levels, and in PBEsol unless another came close there, so a higher one may be the true one. Only the nearest neighbours are listed, so longer bonds may be left out. HSE06 often makes so wide a gap too narrow, by a few tenths of an eV or, in the widest, by over 2 eV, so levels may lie further from one edge or both than is given, and one just inside the true gap may be missed. The edges' error also passes into the formation energies of charged states, and of those with a shallow or localised carrier.", "The remaining notes are on the crystal's structure and ground state.", "The crystal's relaxation began in space group R3c with 20 atoms in the primitive cell, and ended within 0.03 Å of the higher symmetry of space group R-3c."]}, "run_times": {"this_property": ["Our DFT code, r²SCAN single point, 10 runs: from 16 s (20 atoms, 49 k-points) to 77 s (80 atoms, 1 k-point, spin-polarised, charged cell) on 4 vCPUs (Intel Xeon), summing to 8.0 min.", "Our DFT code, HSE06 single point with band energies (20 atoms, 25 k-points, bands at 1 k-point): 49 s on 16 vCPUs (AMD EPYC).", "Our DFT code, r²SCAN single point with band energies (20 atoms, 100 k-points, bands at 4 k-points): 16 s on 4 vCPUs (AMD EPYC).", "Our DFT code, r²SCAN DFPT Γ-point phonons, permittivity and Born charges with their ground state (20 atoms, 49 k-points, further k-points of its own for the field's response): 3.3 min on 4 vCPUs (Intel Xeon 6975P-C).", "pydefect, finite-size charge corrections, 34 runs: 2 to 4 s each on 4 vCPUs, summing to 79 s.", "Its runs, timed or not, include those on the perfect crystal, and any on an element, but not those behind its hull of competing phases."]}}